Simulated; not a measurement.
{"title": "Diffusion of Nb through Ti₃SiC₂, by Si vacancies", "series": ["Guests in Ti₃SiC₂, on the Si site", "Nb in conducting carbides, on a non-metal's site"], "method": "Plane-wave PAW DFT in our DFT code, in a neutral periodic cell of the ideal crystal, of fixed size, at 0 K, with no zero-point energy or spin–orbit coupling. The learned potential PET-OMat-S 1.0 proposed starting structures, and gives none of the values. r²SCAN relaxed them with quicker settings: a 2×2×2 k-mesh, a smearing of 0.2 eV, coarser grids, larger cores for a host's late metals, and plane waves that fade out around 390 eV. r²SCAN's energies are single points at those structures, on a 6×6×4 mesh (interpolated from a coarser one) with that cutoff at 390 eV and a search for lower electronic and magnetic states, and are extrapolated from a smearing of 0.1 eV to none. PBEsol, RPBE and optB86b-vdW gave single points on the coarse mesh, with spin only where r²SCAN has moments and with those structures stretched to each one's own lattice, and take r²SCAN's correction for the mesh.", "search": "The potential found 6 forms and tried 46 paths between them. r²SCAN then made 6 relaxations, screened the saddles that could matter by single points, and made 6 climbing-image elastic bands, from bent starts. No saddle's vibrations were calculated. The search allows one vacancy, within 6.1 Å of the guest, and at most one host atom on a wrong site, so it leaves out clusters of vacancies. This is diffusion through the perfect lattice, while in a real film grain boundaries are often much faster.", "definitions": "The migration barrier is the highest saddle of the lowest path found on which the guest can travel without end, over the defect's lowest form. The pair has to travel as a whole, so the vacancy must also get round the guest, or leave it and come back. A binding energy is positive where the two attract. The activation energies are the highest saddle over the lone guest on its site, with and without the cost of making the vacancy, and hold at low temperature while few guests are paired. But where a vacancy costs less than the binding energy, most guests on these sites are paired in equilibrium, so the one with equilibrium vacancies counts from the pair, and equals the migration barrier. Clusters aren't allowed for. A guest that prefers another sort of site has to pay that difference too. A removed host atom joins its own pure element (hexagonal close-packed Ti; diamond-cubic Si; diamond), so energies for different sites aren't for one equilibrium. A relaxation volume is by how much the defect would swell the crystal at a fixed shape (which the bulk modulus also assumes), and directions are on the conventional cell's three axes.", "known_errors": "Against measurements, the main method's activation energies with equilibrium vacancies, taken at a pure element's chemical potential or midway between the two and not at these records' narrower limits, were 51% off on average (2.25 eV, and at worst 101% too high, for Mo in MoSi₂) for 10 cases in TiC, ZrC, NbC, NiAl, MoSi₂, TiSi₂, CoSi₂ and TiN, and 9 were too high. That misses our mark for the values. The other functionals erred alike. The cell's size and the search's limits explain a part. The rest, which wasn't tested, is probably that real samples are off stoichiometry, and diffuse by clusters of defects or along boundaries. So diffusion in a real film may be many decades faster. The barrier wasn't checked apart from the other terms. In tests, a final mesh 1.6 times as dense moved 9 barriers by 0.01 eV on average (0.4% of their size, and 0.03 eV at most), and 21 vacancies' formation energies by 0.03 eV on average (1.4% of their size, and 0.13 eV at most). Cells of twice the size moved 14 barriers by 0.09 eV on average (3.0% of their size, and 0.39 eV at most), and 12 vacancies' formation energies by 0.07 eV on average (2.3% of their size, and 0.29 eV at most). VASP in our DFT code's place moved 7 barriers by 0.01 eV on average (0.3% of their size, and 0.02 eV at most), and 4 vacancies' formation energies by 0.01 eV on average (0.3% of their size, and 0.02 eV at most). The search can miss a lower path or form. Of 53 routes that a test searched again, twice as hard and with other potentials, 4 ended with a saddle or a resting form over 0.1 eV lower, and 2 with one that much higher, by up to 23% of the barrier. Binding energies are less sure in proportion. The denser mesh moved 7 of them by 0.03 eV on average (9% of their size, and 0.06 eV at most), and the larger cells moved 10 by 0.04 eV (10%, and 0.14 eV at most).", "host": {"name": "Ti₃SiC₂", "structure": "layered MAX phase", "space_group": "P6_3/mmc (194)", "r²SCAN lattice constants, Å": [3.067, 3.067, 17.681], "r²SCAN bulk modulus, GPa": 193, "supercell": "192 sites, at least 12.27 Å from their images", "formation energy, eV per atom": {"r²SCAN": -0.97, "PBEsol": -0.93, "RPBE": -0.86, "optB86b-vdW": -0.93}, "r²SCAN mean Bader charges, e": {"Ti": 1.62, "Si": -1.04, "C": -1.92}}, "values": {"migration barrier, eV": {"r²SCAN": 1.14, "PBEsol": 0.99, "RPBE": 1.02, "optB86b-vdW": 0.99}, "vacancy's formation energy, eV": {"against pure Si": {"r²SCAN": 2.04, "PBEsol": 2.48, "RPBE": 1.96, "optB86b-vdW": 2.3}}, "activation energy with equilibrium vacancies, eV": {"against pure Si": {"r²SCAN": 3.23, "PBEsol": 3.5, "RPBE": 3.01, "optB86b-vdW": 3.34}}, "binding energy of the lowest pair, eV": {"r²SCAN": -0.04, "PBEsol": -0.02, "RPBE": -0.03, "optB86b-vdW": -0.05}, "activation energy at a fixed concentration of vacancies, eV": {"r²SCAN": 1.19, "PBEsol": 1.02, "RPBE": 1.05, "optB86b-vdW": 1.04}, "r²SCAN binding energy of a pair 5.31 Å apart, eV": -0.04, "the path's highest hop that moves the guest": {"in which": "the guest moves 3.45 Å", "its top over the lowest pair, eV": {"r²SCAN": 1.14, "PBEsol": 0.99, "RPBE": 1.02, "optB86b-vdW": 0.99}}, "directions": "That barrier is for travel within the (0 0 1) plane or any equivalent. No way in all three dimensions was established. A vacancy that goes further than 6.1 Å from the guest wasn't tried, and might open more directions at that barrier.", "agreement": "r²SCAN, PBEsol, RPBE and optB86b-vdW put the migration barrier from 0.99 to 1.14 eV, a spread of 13% of r²SCAN's value."}, "rates": {"about": "Each is log₁₀ of a rate in s⁻¹, as ν exp(−E/kT) with that functional's energy. ν is 2.2 THz, the frequency in a sine-shaped well of the limiting hop's r²SCAN height, length and mass. That leaves out the entropy and the number of equivalent hops, which can add two or more decades, and an error of 0.1 eV is 0.75 decades at 400 °C.", "one pair's passages over the highest saddle": {"100 °C": {"r²SCAN": -3.1, "PBEsol": -1.1, "RPBE": -1.5, "optB86b-vdW": -1.0}, "400 °C": {"r²SCAN": 3.8, "PBEsol": 4.9, "RPBE": 4.7, "optB86b-vdW": 4.9}, "800 °C": {"r²SCAN": 7.0, "PBEsol": 7.7, "RPBE": 7.5, "optB86b-vdW": 7.7}}}, "the lowest form, in r²SCAN": {"form": "The guest is on a site of Si, 0.11 Å from its centre. Empty site: Si (5.4 Å from the guest).", "guest's nearest atoms' distances, Å": {"Ti": [2.7, 2.7, 2.75, 2.75, 2.82, 2.82], "Si": [2.86, 2.87, 2.9, 2.92, 2.96, 2.97]}, "guest's Bader charge, e": -0.09, "guest's Bader volume, Å³": 19.0, "guest's moment, μB": 0.08, "relaxation volume, Å³": 5.5, "atoms around the guest (x y z from it, Å)": "Ti 1.42 0.89 -2.12; Ti 1.42 0.89 2.12; Ti -0.11 -1.76 2.12; Ti -0.11 -1.76 -2.12; Ti -1.63 0.89 2.12; Ti -1.63 0.89 -2.12; Si 2.86 0.07 0.00; Si 1.29 -2.57 0.00; Si 1.40 2.54 0.00; Si -1.60 -2.45 0.00; Si -1.60 2.50 0.00; Si -2.96 -0.07 0.00"}, "the highest saddle, in r²SCAN": {"on a hop in which": "the guest moves 3.45 Å", "guest's nearest atoms' distances, Å": {"Ti": [2.47, 2.47, 2.94, 2.94, 2.94, 2.94], "Si": [2.59, 2.68]}, "guest's Bader charge, e": -0.43, "guest's Bader volume, Å³": 24.8, "guest's moment, μB": 0.0, "relaxation volume, Å³": 4.8, "atoms around the guest (x y z from it, Å)": "Ti -1.02 -0.60 2.17; Ti -1.02 -0.60 -2.17; Si 2.25 1.29 0.00; Si -2.32 -1.34 0.00; Ti 0.57 2.05 2.03; Ti 0.57 2.05 -2.03; Ti 2.06 -0.54 2.03; Ti 2.06 -0.54 -2.03; C 0.56 0.31 3.20; C 0.56 0.31 -3.20"}, "path": {"about": "Energies here are r²SCAN's with the quicker settings, over form A, which is the lowest with the final ones. These hops can be repeated without end, and each round advances the guest by 2.66 Å along [1 2 0] on average.", "forms": {"A": {"energy, eV": 0.0, "form": "The guest is on a site of Si, 0.11 Å from its centre. Empty site: Si (5.4 Å from the guest)."}, "B": {"energy, eV": 0.04, "form": "The guest is on a site of Si, 0.19 Å from its centre. Empty site: Si (3.3 Å from the guest)."}}, "hops": [{"from": "A", "to": "B", "in which": "an atom of Si moves 3.04 Å", "top, eV": 0.71}, {"from": "B", "to": "B", "in which": "the guest moves 3.45 Å", "top, eV": 1.13}, {"from": "B", "to": "B", "in which": "an atom of Si moves 2.74 Å", "top, eV": 0.36}, {"from": "B", "to": "A", "in which": "an atom of Si moves 3.04 Å", "top, eV": 0.71}]}, "run_times": ["r²SCAN relaxation of the perfect supercell, in our DFT code (192 atoms): 189 s on 16 vCPUs (AMD EPYC).", "r²SCAN single points at the full cutoff, on the fine mesh with a search for lower electronic states, and on the coarse mesh, in our DFT code, 2 runs (191 to 192 atoms): 1,131 to 1,144 s each on 32 vCPUs (AMD EPYC, Intel Xeon).", "single points in PBEsol, RPBE, optB86b-vdW, in our DFT code, 2 runs (191 to 192 atoms): 349 to 435 s each on 8 vCPUs (AMD EPYC, Intel Xeon).", "relaxations of a reference crystal or molecule in each functional, in our DFT code, 10 runs (1 to 12 atoms): 4 to 38 s each on 8 vCPUs (AMD EPYC).", "a search for forms and paths with the learned potential PET-OMat-S 1.0, which only proposes structures (191 atoms): 543 s on 8 vCPUs (Intel Xeon).", "a stretch of the search for the lowest path, which is many r²SCAN relaxations and elastic bands, in our DFT code (191 atoms): 332 s on one H100.", "r²SCAN single points at the full cutoff, on the fine mesh with a search for lower electronic states, and on the coarse mesh, in our DFT code, 5 runs (191 to 192 atoms): 56 to 157 s each on one H100.", "single points in PBEsol, RPBE, optB86b-vdW, in our DFT code, 2 runs (191 to 192 atoms): 35 to 89 s each on one H100.", "a search for single sites' forms with the learned potential PET-OMat-S 1.0, which only proposes structures, 2 runs (191 to 192 atoms): 100 to 1,335 s each on 4 vCPUs (AMD EPYC).", "r²SCAN relaxations of one site, in our DFT code, 2 runs (191 to 192 atoms): 210 to 676 s each on 8 vCPUs (AMD EPYC, AMD EPYC 9755)."]}